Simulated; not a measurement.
{"formula": "Y2CoAl3", "space_group": "R-3m", "property": "optical response and colour of a metal", "method": {"name": "r²SCAN", "program": "dft", "known_error": "In our tests on 21 metals, its reflectance near 633 nm missed the measured one by 4 percentage points in the median, but by 19 to 28 in copper, TiN and AuAl₂, and in an earlier test by 38 in VN."}, "notes": ["The spectrum is that of independent particles, without local fields or spin–orbit coupling. The free electrons' damping isn't calculated, but taken as 0.1 eV. The transitions between bands are smeared by 0.1 eV, and their lifetimes, which would smooth peaks and dips, are left out.", "A reflectance is a flat surface's at normal incidence, and the colour is that of its mirror reflection in daylight. They and ε are means over polarisations. The film is free-standing and has that mean ε, and the sunlight is AM1.5G. The sphere is far smaller than the wavelength, and a value for a range is a mean over photon energy.", "These are the figures of the magnetic order that is given, and can change much with that order. The plasma energy and colour can be far off if the moments are false.", "The lowest plasmon is taken as the first energy at which ε₁ rises through zero with an ε₂ under 2, or under 5 if that zero is sharp. The strongest peak of energy loss can lie far higher. Over 8 eV ε₁ often grazes zero, so the plasmon can be many eV wide, and another zero could have counted. Its energy hasn't been tested against measurement.", "The remaining notes are on the crystal's structure and ground state.", "r²SCAN puts the magnetic metals Cr, Fe and Co too low in energy beside many of their compounds, so one that has been made can seem unstable, most of all where that element is among its competing phases.", "r²SCAN can give a metal moments that are too large, or that the real one lacks, and can choose the wrong order."], "caution": "The crystal's structure or ground state is in some doubt; see the notes after the results.", "structure": {"cell": {"a": 5.476, "c": 13.165}, "sites": [["Y", "6c", 0, 0, 0.3747], ["Co", "3a", 0, 0, 0], ["Al", "9d", 0.5, 0, 0.5]], "relaxed_in": "r²SCAN", "starting_structure": "a calculated one from the Alexandria database"}, "values": {"unscreened_plasma_energy_of_free_electrons_eV": 3.15, "polarisation_of_plasmon_and_onset": "across c", "lowest_plasmon_eV": 14.67, "interband_onset_eV": null, "reflectance_percent": {"450 nm": 49, "550 nm": 52, "633 nm": 56, "650 nm": 57}, "permittivity_at_633_nm": {"ε1": -2.8, "ε2": 19}, "interband_ε2": {"0.5 eV": 71, "0.75 eV": 51, "1 eV": 36, "1.25 eV": 30, "1.5 eV": 23, "2 eV": 18, "3 eV": 13, "5 eV": 10}, "plasmonic_quality_−ε1/ε2_at_633_nm": 0.15, "colour_CIELAB": {"L*": 78, "a*": 0, "b*": 4, "C*": 4}, "sunlight_absorbed_by_an_opaque_piece_percent": 42, "daylight_through_a_10_nm_film_percent": 26, "width_of_hyperbolic_range_eV": null, "absorption_of_a_small_sphere_in_water_um2_per_um3": {"400 to 700 nm": 17, "700 to 1350 nm": 5.3}, "mean_interband_ε2_from_800_to_2500_nm": 40}, "ground_state": {"method": "r²SCAN", "program": "dft", "energy_above_hull_meV_per_atom": 32, "magnetic_order": "antiferromagnetic"}, "notes_on_the_results": {"notes": ["The free electrons' plasma energy is 3.15 eV (3.4 across c and 2.7 along c). The plasmon is given for light polarised across c, where the crystal conducts best. That polarisation's ε₁ first rises through zero at 3.44 eV, but with an ε₂ of 10 that is too damped to count as a plasmon. The lowest zero that is sharp, or has little loss, is the plasmon at 14.67 eV.", "For light polarised across c, the ε₂ of the transitions between bands is already over 1 at 0.3 eV, the lowest energy that is looked at, so no onset is given. A clear window, in which it stays under 1 just above the plasmon, is looked for only where the plasmon lies under 5 eV.", "At 633 nm, depending on the polarisation, the reflectance runs from 54 to 58%, a contrast of 4 points.", "The absorption of a small sphere of it in water has no strong, clear peak between 0.5 and 5 eV, but rises to 52 μm² per μm³ by 5 eV. The sphere's plasmon needs ε₁ near −3.5 and a small ε₂.", "From 3.96 eV to 4.66 eV, ε₁ is negative for one polarisation and positive for another, and that is the widest of several such stretches. But to count as hyperbolic it has to be larger in size than ε₂ in both, and no such range is 0.05 eV wide. Within that stretch it comes nearest at 4.32 eV, where ε is −1.4 + 10i across c and 1.3 + 9.5i along c.", "The order of its spins splits polarisations that the structure makes alike, so its contrast between polarisations and any hyperbolic range may owe something to that order, and aren't given as values.", "The remaining notes are on the crystal's structure and ground state.", "Another structure of this formula, one built by analogy with a form of Er₂CoAl₃, in space group P6_3/mmc, lies 19 meV per atom below the crystal."]}, "run_times": {"this_property": ["r²SCAN single point with independent-particle optics (12 atoms, 512 k-points, 147 bands, k·p interpolation between the k-points, spin-polarised): 3.2 min on 16 vCPUs (Intel Xeon)."]}}